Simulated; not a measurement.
{"formula": "CoAl", "space_group": "Pm-3m", "property": "a calculation that gave no result", "of": {"calculation": "a search for hops in a learned potential", "settings": {"ion": "Al", "by": "vacancy"}}, "method": {"name": "a search for hops in a learned potential, for the crystal as relaxed in r²SCAN", "program": "UPET 0.3.1, and the DFT code"}, "notes": ["The remaining notes are on the crystal's structure and ground state.", "r²SCAN can give a metal moments that are too large, or that the real one lacks, and can choose the wrong order."], "caution": "The crystal's structure or ground state is in some doubt; see the notes after the results.", "structure": {"cell": {"a": 2.834}, "sites": [["Co", "1a", 0, 0, 0], ["Al", "1b", 0.5, 0.5, 0.5]], "relaxed_in": "r²SCAN", "starting_structure": "a calculated one from the Materials Project"}, "ground_state": {"method": "r²SCAN", "program": "dft", "energy_above_hull_meV_per_atom": 0, "magnetic_order": "antiferromagnetic"}, "notes_on_the_results": {"notes": ["No barrier is given for Al by vacancies, since the lowest path that was found between Al's own sites needs a hop of 2.83 Å, while Co's lie 2.45 Å from them, so that a cycle of jumps through those, which isn't tried, may be lower. So DFT had no sound path to calculate. The search ran in the learned potential PET-OMat, in a supercell of 64 atoms that repeats every 9.8 Å, with the crystal's lattice held. The vacancy and its saddles were then relaxed again in a cell of 256 atoms (16.0 Å), whose energies are given. Energies are counted from the vacancy's lowest form. The lowest hop is one of 2.83 Å along ⟨100⟩, with its saddle at 2.30 eV. Of 2 candidate hops, 1 was followed to a saddle. As the potential relaxes them, without DFT, the hops that it followed to a saddle cross the crystal in all three directions at 2.30 eV, which fails a check and may be far off. That figure doesn't count as a value. Every barrier, place, length and energy here, but the perfect crystal's, comes from structures that the learned potential relaxed and DFT didn't. Within one search, any second potential only recalculates the energies, with no atom moved, and its figures aren't given here.", "The remaining notes are on the crystal's structure and ground state.", "In its magnetic order, a distortion strains the crystal by up to 1.7%, which is averaged out in the structure that is given."]}, "run_times": {"this_calculation": ["The learned potential PET-OMat, relaxations and nudged elastic bands for a vacancy's hops, then single points of the smaller cell in MACE-MPA-0 (63 atoms, at least 1 path, minima and saddles relaxed again with 255 atoms): 1.7 min on 16 vCPUs (AMD EPYC)."]}}